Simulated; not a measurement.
{"formula": "WMoSeS3", "space_group": "P-6m2", "property": "band gap under pressure", "method": {"name": "r²SCAN+rVV10, from cells of slightly less and more volume with the shape and atoms relaxed, at 0 K", "program": "dft", "known_error": "In our tests of r²SCAN on nine mostly stiff crystals without moments, the gap's dE/d ln V was on average 1.0 eV from the measured one and its dE/dP 7 meV per GPa, though a soft crystal's error per GPa can be many times that."}, "notes": ["Its molecules, chains or layers are only weakly bound to one another, so the modulus, and any slope per GPa, is rough.", "The slopes leave out spin–orbit coupling, which can change them."], "caution": "The crystal's structure or ground state is in some doubt; see the notes after the results.", "structure": {"cell": {"a": 3.201, "c": 25.282}, "sites": [["W", "2g", 0, 0, 0.2455], ["Mo", "1c", "1/3", "2/3", 0], ["Mo", "1d", "1/3", "2/3", 0.5], ["Se", "2g", 0, 0, 0.433], ["S", "2g", 0, 0, 0.0612], ["S", "2h", "1/3", "2/3", 0.1841], ["S", "2h", "1/3", "2/3", 0.3069]], "relaxed_in": "r²SCAN+rVV10", "starting_structure": "a calculated one from the Alexandria database"}, "values": {"gap_slope_with_pressure_meV_per_GPa": -27.8, "gap_slope_with_log_volume_eV": 1.13, "least_direct_gap_slope_with_log_volume_eV": -1.63, "hydrostatic_bulk_modulus_GPa": 40.5}, "ground_state": {"method": "r²SCAN+rVV10", "program": "dft", "energy_above_hull_meV_per_atom": 10, "band_gap_eV": 0.79, "band_gap_with_spin_orbit_eV": 0.77, "magnetic_order": "none"}, "notes_on_the_results": {"notes": ["With 2% less and more volume (steps of 0.02 in ln V), and the shape and atoms relaxed, the pressure changes by +0.92 and −0.70 GPa, which is a bulk modulus of 40.5 GPa. Each 1% of volume changes a by 0.11% and c by 0.79%.", "The r²SCAN+rVV10 gap changes by −26 meV when squeezed and by +19 meV when stretched, so dE/d ln V is 1.13 eV and dE/dP is −27.8 meV per GPa.", "The least direct gap changes by +33 meV when squeezed and by −33 meV when stretched, so its dE/d ln V is −1.63 eV and its dE/dP is 40.2 meV per GPa.", "The remaining notes are on the crystal's structure and ground state.", "The crystal's relaxation began in space group P3m1 with 12 atoms in the primitive cell, and ended within 0.03 Å of the higher symmetry of space group P-6m2.", "At its size, the gap in r²SCAN+rVV10 is typically 20 to 40% too narrow, by our tests, and can be under half the real one."]}, "run_times": {"this_property": ["r²SCAN+rVV10 relaxation in a fixed cell, 5 runs (12 atoms, 288 k-points): from 14 s (2 steps) to 25 s (4 steps) on 16 vCPUs (AMD EPYC), summing to 96 s.", "r²SCAN+rVV10 single point with band energies, 3 runs (12 atoms, 200 k-points, bands at 31 k-points): 21 to 24 s each on 4 vCPUs (AMD EPYC), summing to 68 s.", "Together these used 30 vCPU-minutes."]}}